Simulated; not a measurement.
{"formula": "C12H10Cl2HgN4O2", "space_group": "P2/c", "property": "Bader charges", "method": {"name": "r²SCAN+rVV10, with Bader's analysis of the density", "program": "our DFT code", "known_error": "In our tests on over 100 crystals, our DFT code's and VASP's mean charges of an element differed by 0.01 e in the median, and by about 0.3 e at most, in perchlorates, where our DFT code's match a calculation with all the electrons."}, "notes": ["Sites are numbered by element in the order of the structure's list, and are given only where an element's atoms differ by 0.05 e or more.", "A Bader charge is not an oxidation state: in a salt it's usually smaller, and in an alloy it also counts how the atoms share the space.", "Our own script averages the atoms' charges, and gives any maximum of the density on a bond between two like atoms of a non-metal or metalloid to those atoms.", "The values leave out spin–orbit coupling.", "The remaining notes are on the crystal's structure and ground state.", "The gap in r²SCAN+rVV10 is typically 20 to 30% too narrow, by our tests."], "structure": {"cell": {"a": 7.23, "b": 4.637, "c": 21.062, "beta": 102.28}, "sites": [["Hg", "2e", 0, 0.1094, 0.25], ["C", "4g", 0.0754, 0.3387, 0.0756], ["C", "4g", 0.0986, 0.4628, 0.4221], ["C", "4g", 0.1039, 0.3239, 0.8761], ["C", "4g", 0.2194, 0.3449, 0.6616], ["C", "4g", 0.2369, 0.4397, 0.1175], ["C", "4g", 0.2732, 0.3535, 0.4652], ["O", "4g", 0.2876, 0.1033, 0.4862], ["N", "4g", 0.0512, 0.2322, 0.665], ["N", "4g", 0.4175, 0.4569, 0.9796], ["H", "4g", 0.0839, 0.1666, 0.0415], ["H", "4g", 0.2361, 0.2287, 0.8701], ["H", "4g", 0.3415, 0.2611, 0.6958], ["H", "4g", 0.3749, 0.3499, 0.1172], ["H", "4g", 0.398, 0.2379, 0.9757], ["Cl", "4g", 0.322, 0.1989, 0.2971]], "relaxed_in": "r²SCAN+rVV10", "starting_structure": "a measured one from the Crystallography Open Database"}, "values": {"mean_charges_e": {"Hg": 0.89, "C": 0.43, "O": -1.25, "N": -1.11, "H": 0.2, "Cl": -0.53}, "charges_of_unlike_sites_e": {"C1": -0.03, "C2": -0.01, "C3": 0.58, "C4": 0.54, "C5": -0.01, "C6": 1.51, "N1": -1.32, "N2": -0.9, "H1": 0.11, "H2": 0.11, "H3": 0.11, "H4": 0.1, "H5": 0.54}, "mean_basin_volumes_Å3": {"Hg": 22.8, "C": 9.2, "O": 17.3, "N": 13.1, "H": 5.4, "Cl": 33.0}}, "ground_state": {"method": "r²SCAN+rVV10", "program": "our DFT code", "energy_above_hull_meV_per_atom": 258, "magnetic_order": "none"}, "notes_on_the_results": {"notes": ["The remaining notes are on the crystal's structure and ground state.", "Its volume ends 5% smaller than in the measured structure from which it began. The calculation leaves out thermal and zero-point expansion."]}, "run_times": {"this_property": ["Our DFT code, r²SCAN+rVV10 single point with Bader charges (62 atoms, 60 k-points): 43 s on 16 vCPUs (AMD EPYC)."]}}